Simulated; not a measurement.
{"formula": "CeMgTeO6", "space_group": "P-31c", "property": "effective masses", "method": {"name": "r²SCAN without spin–orbit coupling or phonons, as the bare bands' conductivity masses, averaged over each edge's carriers at 300 K", "program": "The DFT code and BoltzTraP2 26.3.1"}, "notes": ["A carrier's mass is the harmonic mean over directions.", "The distance to the next band is the least at one k-point, among the states within 0.1 eV of the edge.", "Spin–orbit coupling on its heavy atoms can change the masses markedly.", "Values are capped at 50 mₑ. A heavier mass is only rough, and the interpolation's noise can make it far too light.", "Coordinates of k are in the reciprocal axes of the conventional cell.", "The remaining notes are on the crystal's structure and ground state.", "The gap in r²SCAN is typically 20 to 30% too narrow, by our tests."], "caution": "Some of these results are doubtful; see the notes after them.", "structure": {"cell": {"a": 5.194, "c": 9.71}, "sites": [["Ce", "2b", 0, 0, 0], ["Mg", "2c", "1/3", "2/3", 0.25], ["Te", "2d", "2/3", "1/3", 0.25], ["O", "12i", 0.0215, 0.3658, 0.6384]], "relaxed_in": "r²SCAN", "starting_structure": "a calculated one from the Alexandria database"}, "values": {"electron_mass_mₑ": "over 50", "electron_masses_by_direction_mₑ": {"in the ab plane": "over 50", "along c": "over 50"}, "electron_density_of_states_mass_mₑ": "over 50", "conduction_bottom_at": "near k = (0.66, −0.33, 0.31)", "distance_to_the_next_conduction_band_eV": 0.0, "hole_mass_mₑ": 3.4, "hole_masses_by_direction_mₑ": {"in the ab plane": 4.0, "along c": 2.7}, "hole_density_of_states_mass_mₑ": 12, "effective_density_of_valence_states_at_300_K_per_cm3": 1e+21, "valence_top_at": "near k = (0.21, 0.12, 0.13)", "distance_to_the_next_valence_band_eV": 0.03}, "ground_state": {"method": "r²SCAN", "program": "dft", "energy_above_hull_meV_per_atom": 15, "magnetic_order": "none"}, "notes_on_the_results": {"notes": ["Electrons, whose edge lies at a point near k = (0.66, −0.33, 0.31): 260 mₑ in the ab plane and 230 along c, with a harmonic mean of 250. Their density-of-states mass, with all bands and valleys, is 55 mₑ. At the edge's own wavevector, the next band lies 0.02 eV higher. Among the states within 0.1 eV of the edge, that vertical distance falls to zero.", "HSE06 puts the conduction bottom at Γ, so the electrons' masses may differ from these.", "With spin–orbit coupling the conduction bottom is at Γ, so the electrons' masses may differ from these.", "The gap of these bands, 1.85 eV, is well under HSE06's with spin–orbit coupling, 3.26, so their edges may be other states than the real ones, or have other shapes.", "The conduction band may be cerium's 4f, which r²SCAN misplaces."], "on_the_method": {"known_error": "We have no test on bands as narrow as its electrons' and holes', whose masses depend strongly on the functional, and whose real carriers often hop as small polarons."}}, "run_times": {"this_property": ["r²SCAN single point with band energies, 2 runs (18 atoms, 48 k-points): 12 s (bands at 2 k-points) and 21 s (bands at 40 k-points) on 4 vCPUs (Intel Xeon).", "r²SCAN single point with band energies, 4 runs (18 atoms, 48 k-points): from 15 s (bands at 117 k-points) to 38 s (bands at 320 k-points) on 16 vCPUs (Intel Xeon), summing to 1.7 min.", "BoltzTraP2, band interpolation and Boltzmann transport (18 atoms, 16 bands, 367 irreducible k-points): 10 s on 4 vCPUs (AMD EPYC).", "Together these used 31 vCPU-minutes."]}}